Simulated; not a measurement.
{"formula": "Sc3Mg2Pd3", "space_group": "P6_3/mcm", "property": "optical response and colour of a metal", "method": {"name": "r²SCAN", "program": "dft", "known_error": "In our tests on 21 metals, its reflectance near 633 nm missed the measured one by 4 percentage points in the median, but by 19 to 28 in copper, TiN and AuAl₂, and in an earlier test by 38 in VN."}, "notes": ["The spectrum is that of independent particles, without local fields or spin–orbit coupling. The free electrons' damping isn't calculated, but taken as 0.1 eV. The transitions between bands are smeared by 0.1 eV, and their lifetimes, which would smooth peaks and dips, are left out.", "A reflectance is a flat surface's at normal incidence, and the colour is that of its mirror reflection in daylight. They and ε are means over polarisations. The film is free-standing and has that mean ε, and the sunlight is AM1.5G. The sphere is far smaller than the wavelength, and a value for a range is a mean over photon energy. The dip is the lowest clear local minimum from 390 to 750 nm, and its place is only rough.", "The lowest plasmon is taken as the first energy at which ε₁ rises through zero with an ε₂ under 2, or under 5 if that zero is sharp. The strongest peak of energy loss can lie far higher. Over 8 eV ε₁ often grazes zero, so the plasmon can be many eV wide, and another zero could have counted. Its energy hasn't been tested against measurement."], "structure": {"cell": {"a": 7.931, "c": 5.509}, "sites": [["Sc", "6g", 0.2508, 0, 0.25], ["Mg", "4d", "1/3", "2/3", 0], ["Pd", "6g", 0.6026, 0, 0.25]], "relaxed_in": "r²SCAN", "starting_structure": "a calculated one from the Alexandria database"}, "values": {"unscreened_plasma_energy_of_free_electrons_eV": 2.99, "least_unscreened_plasma_energy_over_polarisations_eV": 2.85, "polarisation_of_plasmon_and_onset": "along c", "lowest_plasmon_eV": 10.0, "interband_onset_eV": null, "reflectance_percent": {"450 nm": 45, "550 nm": 59, "633 nm": 64, "650 nm": 65}, "permittivity_at_633_nm": {"ε1": -9.4, "ε2": 15}, "dip_in_reflectance": {"wavelength_nm": 410, "reflectance_percent": 40}, "interband_ε2": {"0.5 eV": 77, "0.75 eV": 75, "1 eV": 50, "1.25 eV": 34, "1.5 eV": 24, "2 eV": 14, "3 eV": 8.5, "5 eV": 6.8}, "plasmonic_quality_−ε1/ε2_at_633_nm": 0.64, "colour_CIELAB": {"L*": 81, "a*": 1, "b*": 13, "C*": 13}, "sunlight_absorbed_by_an_opaque_piece_percent": 36, "daylight_through_a_10_nm_film_percent": 35, "width_of_hyperbolic_range_eV": 0.0, "absorption_of_a_small_sphere_in_water_um2_per_um3": {"400 to 700 nm": 25, "700 to 1350 nm": 4.4}, "mean_interband_ε2_from_800_to_2500_nm": 50}, "ground_state": {"method": "r²SCAN", "program": "dft", "energy_above_hull_meV_per_atom": 1, "magnetic_order": "none"}, "notes_on_the_results": {"notes": ["The free electrons' plasma energy is 2.99 eV (2.9 across c and 3.2 along c). The plasmon is given for light polarised along c, where the crystal conducts best. That polarisation's ε₁ first rises through zero at 0.72 eV, but with an ε₂ of 31 that is too damped to count as a plasmon. The lowest zero that is sharp, or has little loss, is the plasmon at 10.00 eV.", "Up to 8 eV, the mean ε₂ of the transitions between bands has a local peak of 10 at 4.3 eV. For light polarised along c, the ε₂ of the transitions between bands is already over 1 at 0.3 eV, the lowest energy that is looked at, so no onset is given. A clear window, in which it stays under 1 just above the plasmon, is looked for only where the plasmon lies under 5 eV.", "At 633 nm, depending on the polarisation, it reflects 65% across c and 62% along c, a contrast of 3 points.", "The absorption of a small sphere of it in water has no strong, clear peak between 0.5 and 5 eV, but rises to 75 μm² per μm³ by 5 eV. The sphere's plasmon needs ε₁ near −3.5 and a small ε₂.", "From 2.81 eV to 3.53 eV, ε₁ is negative for one polarisation and positive for another, and that is the widest of several such stretches. But to count as hyperbolic it has to be larger in size than ε₂ in both, and no such range is 0.05 eV wide. Within that stretch it comes nearest at 2.92 eV, where ε is −1.4 + 8.3i across c and 1.3 + 7.7i along c."]}, "run_times": {"this_property": ["r²SCAN single point with independent-particle optics (16 atoms, 288 k-points, 257 bands, k·p interpolation between the k-points): 2.6 min on 4 vCPUs (AMD EPYC)."]}}